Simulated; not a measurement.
{"formula": "Zr2CuAuIn2", "space_group": "Pm", "property": "electric field gradients and quadrupole couplings", "method": {"name": "r²SCAN", "program": "dft", "known_error": "These runs use's own PAW data, which differ from the ground state's."}, "notes": ["The gradients are for atoms at rest. Vzz is the tensor's principal value of largest size. A coupling is the size of eQVzz/h, for the isotope's tabulated quadrupole moment Q (Stone, IAEA, INDC(NDS)-0833, 2021). A site's number counts its element's sites in the structure's order.", "Spin–orbit coupling is left out, which can move the gradients at and beside Au and In. In our tests it moved some heavy elements' by next to nothing, and Bi's in Bi₂Se₃ by over half.", "The remaining notes are on the crystal's structure and ground state.", "In an intermetallic compound, boride, carbide or silicide of a transition metal, the gap in r²SCAN can be too wide as well as too narrow."], "caution": "Some of these results are doubtful; see the notes after them.", "values": {"sites": {"Zr1": {"Vzz_1e21_V_per_m2": -0.38, "asymmetry": 0.22, "isotope": "91Zr", "quadrupole_coupling_size_MHz": 1.61, "highest_NQR_line_MHz": 0.477}, "Zr2": {"Vzz_1e21_V_per_m2": 1.63, "asymmetry": 0.78, "isotope": "91Zr", "quadrupole_coupling_size_MHz": 6.94, "highest_NQR_line_MHz": 1.9}, "Zr3": {"Vzz_1e21_V_per_m2": 1.23, "asymmetry": 0.54, "isotope": "91Zr", "quadrupole_coupling_size_MHz": 5.23, "highest_NQR_line_MHz": 1.49}, "Zr4": {"Vzz_1e21_V_per_m2": 1.29, "asymmetry": 0.23, "isotope": "91Zr", "quadrupole_coupling_size_MHz": 5.48, "highest_NQR_line_MHz": 1.63}, "Zr5": {"Vzz_1e21_V_per_m2": 1.46, "asymmetry": 0.88, "isotope": "91Zr", "quadrupole_coupling_size_MHz": 6.21, "highest_NQR_line_MHz": 1.67}, "Zr6": {"Vzz_1e21_V_per_m2": 1.54, "asymmetry": 0.12, "isotope": "91Zr", "quadrupole_coupling_size_MHz": 6.57, "highest_NQR_line_MHz": 1.97}, "Zr7": {"Vzz_1e21_V_per_m2": -1.83, "asymmetry": 0.22, "isotope": "91Zr", "quadrupole_coupling_size_MHz": 7.77, "highest_NQR_line_MHz": 2.31}, "Zr8": {"Vzz_1e21_V_per_m2": -1.58, "asymmetry": 0.82, "isotope": "91Zr", "quadrupole_coupling_size_MHz": 6.73, "highest_NQR_line_MHz": 1.83}, "Cu1": {"Vzz_1e21_V_per_m2": 0.126, "asymmetry": 0.39, "isotope": "63Cu", "quadrupole_coupling_size_MHz": 0.672, "highest_NQR_line_MHz": 0.344}, "Cu2": {"Vzz_1e21_V_per_m2": -0.45, "asymmetry": 0.11, "isotope": "63Cu", "quadrupole_coupling_size_MHz": 2.4, "highest_NQR_line_MHz": 1.2}, "Cu3": {"Vzz_1e21_V_per_m2": -0.31, "asymmetry": 0.24, "isotope": "63Cu", "quadrupole_coupling_size_MHz": 1.63, "highest_NQR_line_MHz": 0.824}, "Cu4": {"Vzz_1e21_V_per_m2": -0.28, "asymmetry": 0.05, "isotope": "63Cu", "quadrupole_coupling_size_MHz": 1.47, "highest_NQR_line_MHz": 0.733}, "Au1": {"Vzz_1e21_V_per_m2": 3.62, "asymmetry": 0.41, "Vzz_axis": "along its bonds to In and Zr", "isotope": "197Au", "quadrupole_coupling_size_MHz": 47.9, "highest_NQR_line_MHz": 24.6}, "Au2": {"Vzz_1e21_V_per_m2": -1.86, "asymmetry": 0.32, "Vzz_axis": "at 28° to its shortest bond (to Zr)", "isotope": "197Au", "quadrupole_coupling_size_MHz": 24.5, "highest_NQR_line_MHz": 12.5}, "Au3": {"Vzz_1e21_V_per_m2": -1.28, "asymmetry": 0.95, "Vzz_axis": "at 30° to its shortest bond (to Zr)", "isotope": "197Au", "quadrupole_coupling_size_MHz": 17.0, "highest_NQR_line_MHz": 9.69}, "Au4": {"Vzz_1e21_V_per_m2": 2.86, "asymmetry": 0.53, "Vzz_axis": "along its bonds to In and Zr", "isotope": "197Au", "quadrupole_coupling_size_MHz": 37.8, "highest_NQR_line_MHz": 19.8}, "In1": {"Vzz_1e21_V_per_m2": -1.23, "asymmetry": 0.33, "isotope": "115In", "quadrupole_coupling_size_MHz": 23.0, "highest_NQR_line_MHz": 3.79}, "In2": {"Vzz_1e21_V_per_m2": 2.03, "asymmetry": 0.44, "isotope": "115In", "quadrupole_coupling_size_MHz": 37.9, "highest_NQR_line_MHz": 6.22}, "In3": {"Vzz_1e21_V_per_m2": -2.43, "asymmetry": 0.37, "isotope": "115In", "quadrupole_coupling_size_MHz": 45.3, "highest_NQR_line_MHz": 7.47}, "In4": {"Vzz_1e21_V_per_m2": -1.21, "asymmetry": 0.69, "isotope": "115In", "quadrupole_coupling_size_MHz": 22.5, "highest_NQR_line_MHz": 3.6}, "In5": {"Vzz_1e21_V_per_m2": 1.96, "asymmetry": 0.96, "isotope": "115In", "quadrupole_coupling_size_MHz": 36.5, "highest_NQR_line_MHz": 5.6}, "In6": {"Vzz_1e21_V_per_m2": -1.49, "asymmetry": 0.4, "isotope": "115In", "quadrupole_coupling_size_MHz": 27.9, "highest_NQR_line_MHz": 4.58}, "In7": {"Vzz_1e21_V_per_m2": 0.49, "asymmetry": 0.38, "isotope": "115In", "quadrupole_coupling_size_MHz": 9.16, "highest_NQR_line_MHz": 1.51}, "In8": {"Vzz_1e21_V_per_m2": 2.63, "asymmetry": 0.21, "isotope": "115In", "quadrupole_coupling_size_MHz": 49.1, "highest_NQR_line_MHz": 8.16}}}, "structure": {"cell": {"a": 7.779, "b": 4.48, "c": 14.864, "beta": 99.83}, "sites": [["Zr", "1a", 0, 0, 0], ["Zr", "1a", 0.243, 0, 0.7503], ["Zr", "1a", 0.4917, 0, 0.5016], ["Zr", "1a", 0.7463, 0, 0.2439], ["Zr", "1b", 0.0036, 0.5, 0.5028], ["Zr", "1b", 0.2456, 0.5, 0.2437], ["Zr", "1b", 0.5006, 0.5, 0.0031], ["Zr", "1b", 0.7572, 0.5, 0.7548], ["Cu", "1a", 0.185, 0, 0.5645], ["Cu", "1a", 0.6869, 0, 0.0614], ["Cu", "1a", 0.9389, 0, 0.8149], ["Cu", "1b", 0.1859, 0.5, 0.0607], ["Au", "1a", 0.4331, 0, 0.3098], ["Au", "1b", 0.4366, 0.5, 0.8142], ["Au", "1b", 0.686, 0.5, 0.5653], ["Au", "1b", 0.9357, 0.5, 0.3103], ["In", "1a", 0.1234, 0, 0.3805], ["In", "1a", 0.3706, 0, 0.1172], ["In", "1a", 0.6352, 0, 0.8795], ["In", "1a", 0.8832, 0, 0.6303], ["In", "1b", 0.1177, 0.5, 0.8784], ["In", "1b", 0.3634, 0.5, 0.624], ["In", "1b", 0.6235, 0.5, 0.3754], ["In", "1b", 0.8723, 0.5, 0.1173]], "relaxed_in": "r²SCAN", "starting_structure": "a calculated one from the Open Quantum Materials Database"}, "ground_state": {"method": "r²SCAN", "program": "dft", "energy_above_hull_meV_per_atom": 16, "magnetic_order": "none"}, "notes_on_the_results": {"notes": ["By Löwdin's projections in the DFT code, Au1's d orbitals hold 9.44 electrons, and dxy + dx²−y² − (dxz + dyz)/2 − dz² is 0.00, with z along the axis of Vzz; Au2's d orbitals hold 9.44 electrons, and dxy + dx²−y² − (dxz + dyz)/2 − dz² is +0.01, with z along the axis of Vzz; Au4's d orbitals hold 9.44 electrons, and dxy + dx²−y² − (dxz + dyz)/2 − dz² is 0.00, with z along the axis of Vzz. These counts move charge from anions to cations, so they compare only between sites with like neighbours, and to about 0.03 electron. A positive imbalance makes Vzz more positive, but uneven p orbitals, which aren't counted, often outweigh it.", "The gradient at Au1, Au2, Au3 and Au4 is less sure than the known error says. Those of linear gold(I) were 11 to 38% too small, and those of square-planar gold(III) up to 1.9 mm/s off, most of all where the measured one is near zero.", "Where the asymmetry is near 1, Vzz's sign and axis say little.", "The remaining notes are on the crystal's structure and ground state.", "Spin–orbit coupling takes the ground state's density of states at the Fermi level from 0.00 to 0.03 per eV per atom."]}, "run_times": {"this_property": ["r²SCAN single point with electric field gradients (24 atoms, 336 k-points): 86 s on 16 vCPUs (Intel Xeon).", "r²SCAN single point with electric field gradients on a coarser k-mesh as a check (24 atoms, 210 k-points): 62 s on 16 vCPUs (Intel Xeon).", "r²SCAN single point (24 atoms, 210 k-points): 3.4 min on 16 vCPUs (Intel Xeon).", "Together these used 94 vCPU-minutes."]}}